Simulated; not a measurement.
{"formula": "ZnN6O14", "space_group": "Fdd2", "property": "relaxed structure and formation energy", "method": {"name": "r²SCAN+rVV10", "program": "dft", "known_error": "On crystals of molecules or chains in our tests, it missed measured formation enthalpies by 0.07 eV per atom and volumes by 3% on average. Its competing phases and elements may have used any of our builds. Put on one zero, their energies agreed within 0.13 meV per atom in nine of ten, but about one magnetic run in fifty ended in another state."}, "notes": ["The hull is built from a list of measured and predicted phases of these elements, in the same method. Most of those were relaxed by a learned potential and then loosely by DFT, which in a few left the potential's cell as it was.", "The cohesive energy is relative to free atoms, and not to free molecules.", "A label such as N1 counts that element's sites, in the structure's order.", "The formation energy is relative to hcp Zn, N₂ molecules and O₂ molecules.", "Our list of phases has no other structure of this formula, so none was compared.", "The gap of an oxide of Zn, Cd, In or tetravalent Sn in r²SCAN+rVV10 is often half the real one."], "values": {"formation_energy_eV_per_atom": -0.357, "energy_above_hull_meV_per_atom": 50, "cohesive_energy_eV_per_atom": 3.71, "band_gap_eV": 1.72, "gap_is_direct": true, "least_direct_gap_eV": 1.72, "density_g_per_cm3": 2.44, "volume_Å3_per_atom": 12.12, "magnetic_order": "none", "dimensions_of_bonding": 0, "is_polar": true, "nearest_neighbours_Å": {"N–O": 1.09, "Zn–O": 2.02}, "neighbours": {"Zn": "6 O (2 at 2.02, 2 at 2.05 and 2 at 2.23 Å)", "N1": "1 O at 1.09 Å", "N2 and N3": "3 O at 1.21 to 1.30 Å", "O1, O3 and O7": "1 N at 1.26 to 1.30 Å and 1 Zn at 2.02 to 2.23 Å (N–O–Zn 89 to 121°)", "O2 and O4": "1 N at 1.09 to 1.21 Å", "O5 and O6": "1 N at 1.24 to 1.25 Å"}, "lowest_mixture_of_other_formulas": [{"formula": "N2O4", "space_group": "Im-3", "share_of_atoms": 0.571, "formation_energy_eV_per_atom": -0.233, "structure_is_from": "the Materials Project"}, {"formula": "Zn(NO3)2", "space_group": "R-3", "share_of_atoms": 0.429, "formation_energy_eV_per_atom": -0.639, "structure_is_by_analogy": true}], "energy_above_that_mixture_meV_per_atom": 50}, "structure": {"cell": {"a": 14.926, "b": 23.758, "c": 5.74}, "sites": [["Zn", "8a", 0, 0, -0.0018], ["N", "16b", 0.0087, 0.1747, 0.6437], ["N", "16b", 0.0991, 0.4347, 0.1624], ["N", "16b", 0.1036, 0.0594, 0.2478], ["O", "16b", 0.0203, 0.0645, 0.2765], ["O", "16b", 0.0254, 0.1797, 0.4605], ["O", "16b", 0.03, 0.4345, 0.2894], ["O", "16b", 0.0912, 0.3376, 0.5996], ["O", "16b", 0.1113, 0.2291, 0.8647], ["O", "16b", 0.1243, 0.1384, 0.8348], ["O", "16b", 0.1225, 0.2717, 0.3465]], "relaxed_in": "r²SCAN+rVV10", "before_relaxation": {"source": "a calculated one from the Open Quantum Materials Database", "space_group": "Fdd2", "cell": {"a": 14.742, "b": 22.757, "c": 5.61}, "sites": [["Zn", "8a", 0, 0, 0], ["N", "16b", 0.0065, 0.176, 0.6411], ["N", "16b", 0.1023, 0.4345, 0.1569], ["N", "16b", 0.1071, 0.0613, 0.2515], ["O", "16b", 0.0218, 0.0674, 0.2791], ["O", "16b", 0.0244, 0.1814, 0.4483], ["O", "16b", 0.0294, 0.4326, 0.2781], ["O", "16b", 0.086, 0.3414, 0.6029], ["O", "16b", 0.1074, 0.232, 0.8676], ["O", "16b", 0.118, 0.1364, 0.8249], ["O", "16b", 0.1192, 0.2702, 0.3503]]}}, "notes_on_the_results": {"notes": ["DFT reaches this structure both by itself and after a learned potential has taken the relaxation's first steps. No distortion of lower symmetry was looked for, except any that an order of spins or orbitals brings, so the crystal may be unstable against one.", "Through its 6 O, Zn shares edges with 2 N, and corners with 2 N. Through its 1 O, N1 shares no corner. Through its 3 O, N2 shares a corner with 1 Zn. Through its 3 O, N3 shares an edge with 1 Zn.", "The strongest bonds, judged by their lengths, form separate ZnN₄O₁₂ and NO groups, and the shortest contact between those is N–O at 2.22 Å.", "No moments survive from a start with parallel spins.", "The band gap is direct, at a point near k = (0, 0, 0.6). The valence bands are as high at a point near k = (0.75, 0.08, 0.1), to within 0.01 eV. Here k is in the reciprocal axes of the conventional cell."]}, "run_times": {"relaxation_and_ground_state": ["The learned potential PET-MAD, first guess at the structure, which DFT may not use (42 atoms): 17 s on 4 vCPUs (Intel Xeon).", "r²SCAN+rVV10 single point, 2 runs (42 atoms, 20 k-points, spin-polarised): 31 to 93 s each on 4 vCPUs (Intel Xeon).", "r²SCAN+rVV10 relaxation (42 atoms, 20 k-points, 14 steps): 7 s on one H100 GPU.", "r²SCAN+rVV10 relaxation, 3 runs (42 atoms): from 17 s (20 k-points, 6 steps) to 28 s (20 k-points, 10 steps) on 16 vCPUs, summing to 66 s.", "r²SCAN+rVV10 single point with band energies (42 atoms, 20 k-points, bands at 46 k-points): 3 s on one H100 GPU.", "r²SCAN+rVV10 single point with band energies (42 atoms, 20 k-points, bands at 38 k-points): 2.2 min on 4 vCPUs (Intel Xeon Platinum 8259CL).", "Together these used 36 vCPU-minutes and 11 s of an H100."]}}